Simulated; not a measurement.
{"material": "amorphous SiO₂/largely crystalline HfO₂ with an oxide layer of 50% Cs and 50% Sc", "family": "dipole layers between amorphous silica and largely crystalline hafnia", "design": {"dopant": "Cs", "codopant": "Sc", "share": 50}, "added_cations_1e14_per_cm2": {"Cs": 3.63, "Sc": 3.63}, "method": "Learned potentials made this structure. NEP89 quenched the two films, and PET-MAD relaxed them, and then, with every mass set to 25 u, melted the middle of the stack at 5000 K, held it at 3200 K for 4.5 ps, cooled it to 1400 K in 9 ps and then to 100 K, and relaxed it. r²SCAN at 500 eV (PAW, Γ point, dipole correction) then relaxed it for up to 12 steps, towards 0.12 eV/Å. Atoms tagged 0 stayed where the potentials put them, and those tagged 2 moved as one body. The undoped stacks' and crystalline oxides' values were calculated beforehand in the DFT code, with the same PAW files. A threshold shift is the vacuum step of a blank, which is the same stack with a layer of HfO₂, less this stack's.", "check_against_measurements": "This method missed its check: for six elements, differences between mean shifts were 0.32 V off, where 0.25 was allowed and predicting no change gives 0.44. That supports a large change's direction, and not its size. The other quantities are unchecked. No measured shift was compared for Cs. Measured with Sc alone, in other stacks: −0.05 V for a whole film of its oxide, with fixed charge taken out (Adachi et al., ECS Transactions 11(4), 157, 2007).", "limits": "There is no silicon channel, gate metal or fixed charge, and the layer was put at the interface by hand. The potentials have no explicit long-range electrostatics. PET-MAD's energies favour large dipoles more than r²SCAN's do, so it probably exaggerates differences between layers. The slab's free faces can set its gap. The melt's height is fixed by an assumed volume for each oxide, which the added thickness mostly repeats.", "note": "This is one small glass. Its step scatters from glass to glass by 0.6 to 1.2 V, depending on the layer, so only the mean of many is a prediction. A state's shares are as the DFT code divides it among the atoms, and another division would give other shares.", "zero_of_the_shifts": "The blank only adds HfO₂ to HfO₂, which should shift nothing, yet its vacuum step lies 0.26 ± 0.05 V from that of the stack with no layer, for an unknown cause. So the zero of these shifts is unsure by about that much, and those from the blank were mostly more negative than the measured ones.", "threshold_shift_of_all_cells_V": {"mean": -1.004, "standard_error": 0.094, "cells": 127, "mean_from_the_stack_with_no_layer": -0.738}, "r2SCAN": {"vacuum_step_hafnia_less_silica_eV": 0.538, "slab_gap_eV": 3.71, "highest_filled_state_shares": {"Si": 0.0, "O": 0.95, "Hf": 0.04, "Cs": 0.0, "Sc": 0.0}, "lowest_empty_state_shares": {"Si": 0.19, "O": 0.63, "Hf": 0.02, "Cs": 0.02, "Sc": 0.14}, "threshold_shift_V": -2.63, "largest_force_left_eV_per_angstrom": 0.082, "dopants": {"Cs": {"effective_coordination_number": 7.03, "oxygen_bond_angstrom": 3.125, "share_of_its_oxygens_on_Si": 0.5, "share_of_its_oxygens_on_Hf": 0.58}, "Sc": {"effective_coordination_number": 4.72, "oxygen_bond_angstrom": 2.046, "share_of_its_oxygens_on_Si": 0.42, "share_of_its_oxygens_on_Hf": 0.63}}, "Si_O_Si_bridges": 43, "oxygens_on_one_Si": 10, "O_O_bonds": 0}, "structure_from_the_learned_potentials": {"cell_angstrom": [10.5, 10.5, 29.0], "elements": "Si O Si Si Si O O O O Si O O Si O O O O O Si O O Si O O Si Si O Si O Si O O O O Si O O Si O Si O O O Si Si O Si Si Si O Si O O O Si O O O O O O O O Si O O O O O Si O O O Hf Hf Hf Hf Hf Hf O Hf O Hf O O O O O Hf Hf O O O O Hf O O O Hf O O O O O Hf O O O O Hf Hf Hf Hf O O O O O O O O Hf O Hf O O O Hf O O O O Hf O O O O Hf O Hf O O Hf O Cs Sc O O Cs O O O Sc O Cs O Cs Sc Sc O", "tags": "1111011000111011111000110010011000100100011110010011110001100100001101111212212111112121222112222111121212112122121122111121122111221122222212221111111111111111", "positions_angstrom": [[6.692, 8.609, 11.768], [7.7, 9.93, 11.757], [6.417, 6.48, 13.629], [2.297, 7.33, 9.473], [8.864, 7.868, 6.323], [10.241, 2.104, 12.137], [1.514, 6.024, 10.107], [5.533, 2.681, 6.66], [7.373, 4.471, 6.02], [2.384, 2.802, 8.876], [10.193, 9.941, 11.976], [9.179, 3.628, 10.194], [4.706, 4.905, 11.716], [10.433, 10.126, 8.551], [4.393, 10.173, 10.446], [8.835, 0.729, 9.904], [6.68, 8.034, 10.23], [3.421, 1.878, 9.678], [8.002, 7.504, 9.394], [9.747, 3.645, 5.372], [7.304, 3.575, 8.465], [9.928, 2.061, 5.752], [5.18, 6.152, 12.593], [7.339, 7.61, 12.856], [4.35, 5.27, 8.78], [6.373, 3.944, 7.171], [2.317, 8.371, 10.678], [0.784, 9.171, 7.539], [3.167, 4.187, 8.661], [1.67, 5.495, 11.612], [3.098, 4.769, 11.854], [6.188, 0.344, 5.642], [8.029, 0.079, 7.487], [1.421, 7.861, 8.225], [0.005, 3.182, 11.002], [2.064, 2.247, 7.413], [4.922, 0.519, 7.994], [5.938, 2.086, 11.949], [10.311, 8.581, 6.402], [8.949, 4.845, 6.153], [3.718, 6.763, 8.86], [0.533, 4.423, 11.905], [7.37, 5.227, 13.754], [8.535, 4.494, 9.021], [4.726, 0.959, 9.545], [1.906, 10.106, 6.856], [2.13, 1.106, 6.279], [9.084, 9.862, 10.806], [5.07, 1.144, 6.494], [5.334, 5.141, 7.512], [4.246, 10.173, 12.069], [5.282, 8.977, 12.449], [5.94, 1.762, 10.348], [8.093, 5.921, 9.659], [7.746, 10.481, 5.881], [3.649, 1.097, 5.696], [9.071, 6.394, 5.648], [5.152, 4.996, 10.17], [5.356, 3.559, 12.347], [9.815, 1.931, 7.381], [0.899, 1.515, 5.281], [4.917, 1.047, 12.655], [9.45, 4.824, 7.71], [9.256, 0.728, 8.32], [8.181, 7.773, 7.808], [7.981, 8.925, 5.442], [1.432, 6.64, 12.745], [7.294, 2.124, 12.862], [8.751, 1.072, 5.164], [1.308, 6.754, 14.452], [9.169, 8.396, 10.121], [1.086, 2.855, 9.83], [9.12, 6.919, 17.74], [7.135, 8.97, 23.407], [7.596, 7.205, 19.054], [8.885, 6.386, 22.308], [5.383, 1.134, 22.305], [3.616, 1.342, 19.5], [5.383, 6.384, 22.309], [7.065, 5.321, 18.443], [7.379, 3.982, 19.838], [2.717, 6.184, 15.027], [8.625, 1.829, 16.87], [0.572, 5.161, 18.295], [1.882, 10.265, 23.776], [8.801, 0.919, 20.268], [0.138, 4.978, 21.828], [9.308, 3.559, 19.792], [0.134, 8.973, 23.408], [1.883, 6.384, 22.312], [0.131, 10.227, 21.823], [10.318, 1.102, 18.174], [8.663, 8.914, 19.67], [3.632, 10.222, 21.821], [0.134, 3.721, 23.409], [7.135, 2.248, 22.017], [1.882, 2.571, 23.833], [5.275, 3.51, 19.611], [6.912, 3.469, 14.608], [7.28, 2.596, 18.341], [4.017, 7.522, 17.473], [8.885, 7.822, 23.835], [0.123, 5.911, 15.119], [5.383, 10.263, 23.778], [7.196, 10.419, 19.514], [0.135, 7.503, 22.017], [9.202, 1.076, 15.002], [6.537, 2.019, 15.962], [8.882, 10.264, 23.782], [4.072, 8.058, 19.349], [8.885, 1.135, 22.307], [3.634, 8.971, 23.406], [10.418, 10.251, 19.69], [1.884, 7.824, 23.836], [3.506, 9.904, 18.963], [5.16, 6.451, 20.172], [7.136, 10.221, 21.822], [3.633, 7.497, 22.02], [5.481, 0.905, 20.191], [8.901, 6.284, 20.258], [1.624, 0.954, 20.146], [5.469, 3.191, 17.461], [0.133, 2.255, 22.014], [4.331, 6.064, 16.149], [2.446, 3.234, 19.431], [7.135, 7.497, 22.018], [8.881, 5.013, 23.779], [0.243, 6.777, 19.368], [7.771, 0.114, 17.607], [5.801, 7.02, 15.024], [5.384, 2.571, 23.832], [3.63, 4.97, 21.826], [0.474, 3.047, 18.903], [4.088, 4.793, 17.657], [7.131, 4.971, 21.824], [3.633, 2.248, 22.018], [5.382, 5.012, 23.782], [3.632, 3.719, 23.409], [8.885, 2.572, 23.835], [1.881, 1.136, 22.304], [4.121, 1.778, 17.61], [5.384, 7.822, 23.832], [7.134, 3.719, 23.407], [1.884, 5.014, 23.788], [5.358, 9.957, 15.994], [3.709, 4.814, 19.7], [6.079, 8.664, 19.082], [10.381, 3.172, 16.974], [8.797, 8.562, 15.45], [5.315, 4.276, 15.536], [1.089, 8.35, 14.397], [8.318, 3.84, 15.885], [9.709, 5.117, 16.72], [2.852, 10.064, 12.816], [1.802, 10.105, 16.53], [2.205, 6.571, 20.064], [1.75, 3.045, 14.554], [9.009, 0.996, 13.112], [1.405, 8.842, 12.382], [0.72, 8.627, 18.837]]}, "structure_after_r2SCAN": {"cell_angstrom": [10.5, 10.5, 29.0], "elements": "Si O Si Si Si O O O O Si O O Si O O O O O Si O O Si O O Si Si O Si O Si O O O O Si O O Si O Si O O O Si Si O Si Si Si O Si O O O Si O O O O O O O O Si O O O O O Si O O O Hf Hf Hf Hf Hf Hf O Hf O Hf O O O O O Hf Hf O O O O Hf O O O Hf O O O O O Hf O O O O Hf Hf Hf Hf O O O O O O O O Hf O Hf O O O Hf O O O O Hf O O O O Hf O Hf O O Hf O Cs Sc O O Cs O O O Sc O Cs O Cs Sc Sc O", "tags": "1111011000111011111000110010011000100100011110010011110001100100001101111212212111112121222112222111121212112122121122111121122111221122222212221111111111111111", "positions_angstrom": [[6.74, 8.548, 11.73], [7.747, 9.865, 11.712], [6.603, 6.335, 13.523], [2.299, 7.319, 9.469], [8.864, 7.868, 6.323], [10.335, 2.04, 12.074], [1.522, 6.004, 10.073], [5.533, 2.681, 6.66], [7.373, 4.471, 6.02], [2.384, 2.802, 8.876], [10.253, 9.871, 11.914], [9.19, 3.602, 10.187], [4.766, 4.839, 11.681], [10.433, 10.126, 8.551], [4.378, 10.137, 10.432], [8.844, 0.698, 9.901], [6.689, 8.023, 10.175], [3.419, 1.866, 9.674], [8.015, 7.475, 9.384], [9.747, 3.645, 5.372], [7.304, 3.575, 8.465], [9.928, 2.061, 5.752], [5.281, 6.06, 12.568], [7.44, 7.53, 12.752], [4.35, 5.27, 8.78], [6.373, 3.944, 7.171], [2.335, 8.359, 10.666], [0.784, 9.171, 7.539], [3.167, 4.187, 8.661], [1.722, 5.448, 11.565], [3.153, 4.72, 11.774], [6.188, 0.344, 5.642], [8.029, 0.079, 7.487], [1.421, 7.861, 8.225], [0.025, 3.167, 10.99], [2.064, 2.247, 7.413], [4.922, 0.519, 7.994], [6.01, 2.015, 11.892], [10.311, 8.581, 6.402], [8.949, 4.845, 6.153], [3.718, 6.763, 8.86], [0.564, 4.405, 11.876], [7.565, 5.082, 13.503], [8.543, 4.477, 9.026], [4.714, 0.929, 9.546], [1.906, 10.106, 6.856], [2.13, 1.106, 6.279], [9.13, 9.803, 10.762], [5.07, 1.144, 6.494], [5.334, 5.141, 7.512], [4.301, 10.112, 12.06], [5.328, 8.899, 12.405], [5.969, 1.696, 10.29], [8.105, 5.899, 9.66], [7.746, 10.481, 5.881], [3.649, 1.097, 5.696], [9.071, 6.394, 5.648], [5.195, 4.982, 10.132], [5.389, 3.467, 12.262], [9.815, 1.931, 7.381], [0.899, 1.515, 5.281], [5.022, 0.965, 12.623], [9.45, 4.824, 7.71], [9.256, 0.728, 8.32], [8.181, 7.773, 7.808], [7.981, 8.925, 5.442], [1.55, 6.599, 12.686], [7.41, 2.049, 12.715], [8.751, 1.072, 5.164], [1.492, 6.637, 14.397], [9.208, 8.339, 10.084], [1.074, 2.863, 9.786], [9.357, 6.666, 17.6], [7.452, 8.699, 23.182], [7.818, 6.926, 18.948], [9.202, 6.115, 22.083], [5.7, 0.863, 22.081], [3.927, 1.172, 19.312], [5.7, 6.112, 22.084], [7.342, 5.029, 18.293], [7.618, 3.653, 19.661], [2.939, 6.093, 14.878], [8.886, 1.629, 16.732], [0.849, 4.917, 18.157], [2.199, 9.994, 23.552], [9.101, 0.666, 20.046], [0.455, 4.706, 21.604], [9.553, 3.3, 19.571], [0.451, 8.702, 23.183], [2.2, 6.113, 22.088], [0.447, 9.956, 21.599], [10.585, 0.855, 17.963], [8.95, 8.658, 19.451], [3.949, 9.951, 21.597], [0.451, 3.45, 23.185], [7.452, 1.976, 21.793], [2.198, 2.3, 23.608], [5.479, 3.238, 19.386], [7.153, 3.36, 14.481], [7.492, 2.326, 18.135], [4.242, 7.325, 17.347], [9.202, 7.551, 23.61], [0.343, 5.737, 15.026], [5.7, 9.992, 23.553], [7.491, 10.162, 19.304], [0.452, 7.232, 21.793], [9.399, 0.897, 14.858], [6.756, 1.85, 15.747], [9.199, 9.992, 23.557], [4.344, 7.879, 19.221], [9.202, 0.864, 22.082], [3.951, 8.699, 23.181], [10.713, 9.994, 19.478], [2.2, 7.553, 23.611], [3.839, 9.72, 18.765], [5.504, 6.237, 19.944], [7.453, 9.949, 21.597], [3.95, 7.226, 21.795], [5.798, 0.674, 19.972], [9.215, 6.04, 20.064], [1.916, 0.725, 19.903], [5.698, 2.996, 17.257], [0.45, 1.984, 21.79], [4.542, 5.911, 16.017], [2.708, 3.032, 19.264], [7.452, 7.226, 21.794], [9.198, 4.742, 23.554], [0.517, 6.557, 19.183], [8.047, -0.116, 17.389], [6.076, 6.844, 14.961], [5.701, 2.3, 23.607], [3.947, 4.699, 21.601], [0.743, 2.783, 18.742], [4.303, 4.585, 17.46], [7.448, 4.7, 21.599], [3.95, 1.977, 21.794], [5.699, 4.741, 23.557], [3.949, 3.448, 23.184], [9.202, 2.3, 23.61], [2.198, 0.865, 22.079], [4.344, 1.596, 17.391], [5.701, 7.551, 23.608], [7.451, 3.448, 23.182], [2.2, 4.743, 23.564], [5.611, 9.768, 15.87], [3.942, 4.614, 19.488], [6.358, 8.44, 18.878], [10.636, 2.947, 16.816], [8.999, 8.376, 15.409], [5.567, 4.15, 15.374], [1.237, 8.232, 14.384], [8.561, 3.677, 15.746], [9.937, 4.908, 16.636], [2.92, 10.018, 12.83], [2.128, 10.002, 16.387], [2.515, 6.35, 19.859], [1.982, 2.894, 14.462], [9.102, 0.889, 13.017], [1.468, 8.788, 12.403], [1.028, 8.387, 18.611]]}, "run_times": ["melt and quench of 2 cells with the learned potential PET-MAD, 64 runs (160 atoms): 2,066 to 4,854 s each on 4 vCPUs (AMD EPYC, Intel Xeon).", "r²SCAN relaxation, 127 runs (160 atoms): 124 to 1,353 s each on 16 vCPUs (AMD EPYC, Intel Xeon).", "HSE06 single point, 4 runs (160 atoms): 469 to 1,361 s each on 16 vCPUs (AMD EPYC, Intel Xeon)."]}